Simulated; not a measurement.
{"formula": "KAlSi3O8", "space_group": "P-1", "property": "Seebeck coefficient against doping and temperature", "of": {"carriers": "electrons"}, "method": {"name": "Boltzmann equation at a constant relaxation time, on r²SCAN's bands with spin–orbit coupling", "program": "The DFT code and BoltzTraP2 26.3.1", "known_error": "In our only tests with gaps over 1 eV in r²SCAN, on three oxides and TiCoSb, whose gaps reach 2.2 eV, it fell short of all 14 measured coefficients, typically by a third."}, "notes": ["BoltzTraP2 interpolated the bands from 151 k-points that symmetry leaves distinct, and misses further points near the edges by about 1 meV.", "Each mass is that of one parabolic band with as many electrons and the same conductivity or Seebeck coefficient.", "The values without an axis are for grains of all orientations side by side. In so low a symmetry the axes are the conductivity's principal ones, which are found anew at each doping and temperature.", "While one sign of carrier conducts, the coefficient depends on how the relaxation time changes with energy, and not on its length. The second set of values has scattering in proportion to the density of states, which in doped crystals missed measurements by more, nearly always falling short, and sometimes had the wrong sign.", "The highest power factor is sought among the dopings of 10¹⁷ to 10²¹ per cm³ that give the coefficient the carriers' own sign, and leave the Fermi level within 0.5 eV of the gap.", "Doping only moves the Fermi level in the static crystal's bands, which is crude at 10²¹ per cm³. Phonon drag and polarons are left out, and whether the crystal can be so doped or so heated isn't calculated.", "The remaining notes are on the crystal's structure and ground state.", "The gap in r²SCAN is typically 20 to 30% too narrow, by our tests."], "caution": "Some of these results are doubtful; see the notes after them.", "structure": {"cell": {"a": 7.244, "b": 7.635, "c": 7.938, "alpha": 113.02, "beta": 104.31, "gamma": 103.66}, "sites": [["K", "2i", 0.135, 0.2891, 0.2728], ["Al", "2i", 0.2171, 0.823, 0.1981], ["Si", "2i", 0.2325, 0.1901, 0.8303], ["Si", "2i", 0.3398, 0.5905, 0.8313], ["Si", "2i", 0.3507, 0.8196, 0.5912], ["O", "2i", 0.0174, 0.144, 0.8558], ["O", "2i", 0.2204, 0.6742, 0.9687], ["O", "2i", 0.241, 0.9744, 0.6901], ["O", "2i", 0.2511, 0.715, 0.3547], ["O", "2i", 0.2703, 0.3421, 0.7342], ["O", "2i", 0.2848, 0.6292, 0.6407], ["O", "2i", 0.4048, 0.069, 0.314], ["O", "2i", 0.4119, 0.3016, 0.0508]], "relaxed_in": "r²SCAN", "starting_structure": "a calculated one from the Materials Project"}, "values": {"net_doping_per_cm3": [1e+18, 1e+19, 1e+20, 1e+21], "seebeck_coefficient_microvolt_per_K": {"300 K": [-406, -215, -69, null], "600 K": [-496, -300, -125, null], "900 K": [-548, -352, -167, null]}, "seebeck_coefficient_with_scattering_by_density_of_states_microvolt_per_K": {"300 K": [-356, -172, -46, null], "600 K": [-448, -254, -90, null], "900 K": [-500, -304, -126, null]}, "seebeck_coefficient_by_axis_microvolt_per_K": {"best conducting": {"300 K": [-405, -215, -70, null], "600 K": [-496, -300, -125, null], "900 K": [-549, -352, -167, null]}, "second": {"300 K": [-406, -215, -69, null], "600 K": [-496, -300, -125, null], "900 K": [-549, -352, -167, null]}, "third": {"300 K": [-405, -214, -69, null], "600 K": [-495, -300, -125, null], "900 K": [-548, -351, -167, null]}}, "conductivity_over_relaxation_time_1e18_per_ohm_m_s": {"300 K": [0.055, 0.55, 5.4, null], "600 K": [0.054, 0.54, 5.3, null], "900 K": [0.053, 0.53, 5.2, null]}, "conductivity_over_relaxation_time_by_axis_1e18_per_ohm_m_s": {"best conducting": {"300 K": [0.055, 0.55, 5.4, null], "600 K": [0.054, 0.54, 5.3, null], "900 K": [0.053, 0.53, 5.2, null]}, "second": {"300 K": [0.055, 0.55, 5.4, null], "600 K": [0.054, 0.54, 5.3, null], "900 K": [0.053, 0.53, 5.2, null]}, "third": {"300 K": [0.055, 0.55, 5.3, null], "600 K": [0.054, 0.54, 5.2, null], "900 K": [0.053, 0.53, 5.2, null]}}, "fermi_level_above_the_conduction_band_bottom_eV": {"300 K": [-0.06, 0.01, 0.15, null], "600 K": [-0.17, -0.04, 0.13, null], "900 K": [-0.3, -0.12, 0.11, null]}, "conductivity_mass_in_electron_masses": {"300 K": [0.51, 0.51, 0.53, null], "600 K": [0.52, 0.52, 0.53, null], "900 K": [0.53, 0.53, 0.54, null]}, "seebeck_mass_in_electron_masses": {"300 K": [0.5, 0.51, 0.51, null], "600 K": [0.51, 0.51, 0.51, null], "900 K": [0.51, 0.51, 0.51, null]}, "highest_power_factor_over_relaxation_time_1e10_W_per_m_K2_s": {"300 K": 3.0, "600 K": 8.3, "900 K": 15}, "doping_at_that_power_factor_per_cm3": {"300 K": 3e+19, "600 K": 9e+19, "900 K": 2e+20}, "seebeck_coefficient_at_that_power_factor_microvolt_per_K": {"300 K": -129, "600 K": -135, "900 K": -133}, "gap_of_these_bands_eV": 5.69}, "ground_state": {"method": "r²SCAN", "program": "dft", "energy_above_hull_meV_per_atom": 0, "magnetic_order": "none"}, "notes_on_the_results": {"notes": ["The bands have a gap of 5.69 eV, against a gap of 5.69 eV without spin–orbit coupling.", "Within 0.3 eV of their bottom, the conduction bands have minima at Γ (one valley).", "A null Seebeck coefficient at one doping is where the Fermi level would lie over 0.5 eV beyond the gap, which wasn't calculated."]}, "run_times": {"this_property": ["r²SCAN+SOC single point with band energies, 3 runs (26 atoms, 36 k-points): from 36 s (bands at 7 k-points) to 63 s (bands at 62 k-points) on 16 vCPUs, summing to 2.5 min.", "BoltzTraP2, band interpolation and Boltzmann transport (26 atoms, 14 bands, 151 irreducible k-points): 7 s on 4 vCPUs (AMD EPYC).", "BoltzTraP2, band interpolation and search for valleys (26 atoms, 14 bands, 151 irreducible k-points): 3 s on 4 vCPUs (AMD EPYC).", "Together these used 41 vCPU-minutes."]}}